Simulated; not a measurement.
{"formula": "RbUIrO6", "space_group": "Imma", "property": "Bader charges", "method": {"name": "r²SCAN, with Bader's analysis of the density", "program": "our DFT code", "known_error": "In our tests on over 100 crystals, our DFT code's and VASP's mean charges of an element differed by 0.01 e in the median, and by about 0.3 e at most, in perchlorates, where our DFT code's match a calculation with all the electrons."}, "notes": ["Sites are numbered by element in the order of the structure's list, and are given only where an element's atoms differ by 0.05 e or more.", "A Bader charge is not an oxidation state: in a salt it's usually smaller, and in an alloy it also counts how the atoms share the space.", "Our own script averages the atoms' charges, and gives any maximum of the density on a bond between two like atoms of a non-metal or metalloid to those atoms.", "The values leave out spin–orbit coupling.", "The remaining notes are on the crystal's structure and ground state.", "The magnetic orders were compared without spin–orbit coupling, which is strong on Ir, and can change which is lowest.", "r²SCAN can choose the wrong magnetic order, or give one to a crystal that really has none."], "caution": "The crystal's structure or ground state is in some doubt; see the notes after the results.", "structure": {"cell": {"a": 7.171, "b": 7.841, "c": 10.615}, "sites": [["Rb", "4e", 0, 0.25, 0.6129], ["U", "4a", 0, 0, 0], ["Ir", "4c", 0.25, 0.25, 0.25], ["O", "4e", 0, 0.25, 0.2919], ["O", "4e", 0, 0.25, 0.9226], ["O", "16j", 0.2071, 0.0717, 0.1227]], "relaxed_in": "r²SCAN", "starting_structure": "a calculated one from the Alexandria database"}, "values": {"mean_charges_e": {"Rb": 0.92, "U": 3.0, "Ir": 2.2, "O": -1.02}, "charges_of_unlike_sites_e": {"O1": -0.87, "O2": -1.13, "O3": -1.03}, "mean_basin_volumes_Å3": {"Rb": 30.6, "U": 14.3, "Ir": 11.1, "O": 15.3}}, "ground_state": {"method": "r²SCAN", "program": "our DFT code", "energy_above_hull_meV_per_atom": 61, "magnetic_order": "antiferromagnetic"}, "notes_on_the_results": {"notes": ["The remaining notes are on the crystal's structure and ground state.", "Against the structure on which the magnetic orders were first compared, the lowest one's relaxation shifts atoms by up to 0.10 Å.", "Without a U, the gap in r²SCAN of a compound with moments on an open d shell can be several times too narrow.", "Spin–orbit coupling takes the ground state's largest spin moment from 0.42 to 0.25 μB."]}, "run_times": {"this_property": ["Our DFT code, r²SCAN single point with Bader charges (18 atoms, 140 k-points, spin-polarised): 69 s on 16 vCPUs (Intel Xeon)."]}}